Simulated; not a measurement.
{"formula": "Ba3CeSe7", "space_group": "Imm2", "property": "band gap", "method": {"name": "HSE06, without phonons or spin–orbit coupling, but for the values that name the coupling", "program": "dft", "known_error": "In our three tests on gaps that end in an empty f level, HSE06 without spin–orbit coupling lay 0 to 1.1 eV above the measured optical gap."}, "notes": ["HSE06's band edges were sought on its k-mesh, at points where the ground state's bands lie at or near their edges, and where its own levels pointed to a narrower gap. So a place that symmetry doesn't fix is usually taken from those bands, and is only rough.", "The change that spin–orbit coupling makes to the gap is from HSE06 made self-consistent with it.", "Coordinates of k are in the reciprocal axes of the conventional cell.", "The remaining notes are on the crystal's structure and ground state.", "r²SCAN leaves the 4f electron of trivalent Ce at the Fermi level, which can make an insulator a metal. A partly filled 4f shell has several states in r²SCAN, and a calculation can end in one that is up to 0.1 eV per atom above the lowest."], "caution": "The crystal's structure or ground state is in some doubt; see the notes after the results.", "values": {"band_gap_eV": 1.75, "gap_type": "indirect", "valence_top_at": "zone-boundary point k = (0.5, 0, 0.5)", "conduction_bottom_at": "near k = (0.2, 0.5, 0.5)", "least_direct_gap_eV": 1.84, "least_direct_gap_at": "near k = (0.52, 0, 0)", "band_gap_with_spin_orbit_eV": 1.58, "valence_top_with_spin_orbit_at": "near k = (0.56, 0, 0)", "conduction_bottom_with_spin_orbit_at": "near k = (0.28, 0.5, 0.5)", "least_direct_gap_with_spin_orbit_eV": 1.65}, "structure": {"cell": {"a": 5.784, "b": 12.408, "c": 9.49}, "sites": [["Ba", "2a", 0, 0, 0], ["Ba", "4d", 0, 0.2596, 0.2907], ["Ce", "2b", 0, 0.5, 0.9086], ["Se", "2a", 0, 0, 0.3543], ["Se", "4c", 0.295, 0, 0.6972], ["Se", "4d", 0, 0.2683, 0.9463], ["Se", "4d", 0, 0.4044, 0.6146]], "relaxed_in": "r²SCAN+rVV10", "starting_structure": "a calculated one, made by putting other elements into a structure from the Materials Project or the Crystallography Open Database and relaxing it with the learned potential PET-OMat"}, "ground_state": {"method": "r²SCAN+rVV10", "program": "dft", "energy_above_hull_meV_per_atom": 0, "band_gap_eV": 1.04, "magnetic_order": "none"}, "notes_on_the_results": {"notes": ["The remaining notes are on the crystal's structure and ground state.", "Its Ce comes out tetravalent, with no moment, which is doubtful in a compound without N, O, F or Cl: in our tests Ce was trivalent in all 30 such compounds that had a gap and a measured structure, though most of their formulas ask for that. So the real crystal, if it exists, may have moments on Ce, and then a narrower gap or none, whatever the method's usual error."]}, "run_times": {"this_property": ["HSE06 single point with band energies, 2 runs (11 atoms): 1.7 min (16 k-points, bands at 8 k-points) and 5.0 min (45 k-points, bands at 10 k-points) on 16 vCPUs.", "r²SCAN+SOC single point with band energies (11 atoms, 24 k-points, with a search for the band edges over many further k-points): 28 s on 16 vCPUs (AMD EPYC).", "HSE06+SOC single point with band energies (11 atoms, 16 k-points, bands at 3 k-points): 4.2 min on 32 vCPUs (AMD EPYC).", "r²SCAN single point, 2 runs (11 atoms): 14 s (32 k-points) and 47 s (135 k-points) on 4 vCPUs (Intel Xeon 6975P-C).", "r²SCAN single point with band energies, 2 runs (11 atoms, 32 k-points): 26 s (bands at 57 k-points) and 67 s (bands at 43 k-points) on 4 vCPUs (Intel Xeon).", "Together these used 4.3 vCPU-hours."]}}